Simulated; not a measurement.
{"series": "Selective deposition: each precursor, with no inhibitor, on two surfaces. The first is bare RuO₂(110), and the second is amorphous SiO₂ with 4.1 OH per nm²", "what_changes": "the precursor", "about": "These values are gathered from the members' own records, and the series may have further members that aren't given here. A pair of members is compared in the methods that have both. The methods disagree on it if two put it in opposite orders, each by more than any stated margin, and it's otherwise too close to tell if one is within that margin. Signs are counted likewise. A percentage is null where the mean size is within the margin. Agreement between methods doesn't show that they're right.", "quantities": [{"quantity": "log₁₀ of the precursor's uptake on the first surface over that on the second, at 250 °C", "methods_and_checks": ["Plane-wave PAW DFT, on periodic slabs. Learned potentials quenched any glass and proposed the poses and paths, and r²SCAN+rVV10 refined the lowest, so it gives the structures, bond lengths and charges. The other functionals' energies are single points on those structures, with hybrids only where the slab has a gap. A lower pose or path may exist, and only a few sorts of first reaction were searched. Rates are by transition-state theory, with the precursor at 10 Pa, and some vibrations only estimated. They can't exceed the collisions, so methods that reach that limit agree whatever their barriers. The precursor's uptake is how often an empty site gains it for at least a second. Where the bound molecule stays that long, every collision is assumed to count, less any that a calculated saddle before that state turns back. Otherwise it's the collisions times the chance of its likeliest reaction that leaves its central atom there. It has a range where a product can fall back or carry that atom off, or where the whole molecule, if it ignored its neighbours, would fill most sites but leaves within a second, as the further step that uses that state up takes a second or no time. Where r²SCAN+rVV10 has a by-product leave within that second, its calculated exit is the further step, and gives no range. A method that gives a member such a range has no value for it, so the tallies leave it out, and can overstate the agreement. An H that splits off on a metal is assumed not to return. rev-vdW-DF2 and optB88-vdW are close kin, so their agreement shows little. A star marks what is bound to the surface, and ·H a molecule or ligand that has taken up a hydrogen. This method's transition states missed our check against measurements: r²SCAN+rVV10 put 18 of 19, mostly of small molecules on silicon and metals, lower against the gas than experiments do, and was off by 0.38 eV on average (76% of their mean size, or 3.7 decades in a rate at 250 °C), and rev-vdW-DF2 by 0.30 eV (59%). A second check judged r²SCAN+rVV10's mean errors by pass marks that we fixed beforehand. Its measurements are mostly of small molecules, and its desorptions mostly of weakly bound ones, near 200 K. The 55 free-energy barriers to desorption from metals were 22% off, mostly too high, which passes, but is no better than guessing one value for all (rev-vdW-DF2 was 30% off, mostly too low, and misses). Without Au and Ag r²SCAN+rVV10's error is 32%, which would miss. The 31 on bare oxides and graphite were 18% off, which passes (rev-vdW-DF2 was 29% off, and misses). The 20 prefactors of desorption were 1.5 decades off, mostly too high, which only just passes, but is no better than guessing one value for all. The 16 free-energy barriers to a first reaction on metals were 26% off, mostly too low, which misses (rev-vdW-DF2 was 26% off, mostly too low, and misses). The 14 free-energy barriers to a layer's decomposition on metals were 51% off, mostly too high, which misses, and is no better than guessing one value for all (rev-vdW-DF2 was 50% off, and misses). The worst was four times too high, in a perfect layer that left its fragments no free site, and 3 more layers gave no value. The 10 chances that a precursor reacts at a collision were 4.2 decades off, too high in 8, which misses, and is no better than guessing one value for all (rev-vdW-DF2 was 4.0 decades off, too high in 8, and misses). About half of those references are our estimates from the dose that saturates a face, whereas the calculation is for its best site. The 12 chances that H₂ or CH₄ reacts at a collision with a metal were 1.6 decades off, too high in 12, which passes (rev-vdW-DF2 was 1.0 decades off, too high in 10, and passes). The 43 full layers' densities were 27% off, which misses. On metals the outcome was right for 42 of 43 molecules that react on heating, and 18 of 27 that leave whole, which misses. Another 5 of its slowest cases hadn't ended. No rate was checked for a precursor of Mo, Ru or Hf, on a native oxide, or for any precursor on a layer. Such calculations failed our test of whether they predict a measured selectivity. A kinetic rule, which we fixed beforehand, turned their energies into a call of growth on one surface, on the other, or with no selectivity. It was right for 22 of 50 published cases (44%), where always saying “no selectivity” is right for 25. Of the 25 selective cases it got 6 and had 3 backwards, and it called 9 of the other 25 selective. Where all the functionals agreed it was right for 19 of 38. On 24 further cases it got 11, as does that same guess. This tests the slabs, the energies and that rule together, and says nothing of any one energy's accuracy. The simpler comparisons of rates that are given here weren't tested themselves, and neither they nor the methods' agreement should be read as a forecast of whether or where a film grows. Each surface is one small, ideal patch, which is taken to stay as it is. A rate is that of the most reactive site that was found, however scarce, so a face with few such sites can seem as reactive as one with many. Steps, grain boundaries, dirt, later reactions, the precursor's decomposition in the gas and the growth of nuclei are left out, so a ratio of first steps' rates isn't a film's selectivity."], "members": [{"member": "HfCl₄ [hafnium tetrachloride]", "note": "By r²SCAN+rVV10, on RuO₂(110) the precursor binds by 3.3 eV and stays, and is assumed to be taken up at every collision, which is an upper limit, as any barrier on its way in is left out. On SiO₂ the precursor is taken up by reacting (O–H* + HfCl₄ → O–HfCl₃* + HCl), at about 10^4 s⁻¹. Its calculated uptake is within tenfold on the two by all 3 methods. It's over 1 s⁻¹ on both by all 3 methods.", "r²SCAN+rVV10": 0.0, "rev-vdW-DF2": 0.4, "optB88-vdW": 0.0}, {"member": "MoCl₅ [molybdenum pentachloride]", "note": "By r²SCAN+rVV10, on RuO₂(110) the precursor binds by 2.3 eV and stays, and is assumed to be taken up at every collision, which is an upper limit, as any barrier on its way in is left out. On SiO₂ the precursor is taken up by reacting (O–H* + MoCl₅ → O–MoCl₄* + HCl), at about 10^3 s⁻¹. Its calculated uptake is at least tenfold faster on RuO₂(110) by r²SCAN+rVV10 and rev-vdW-DF2, but within tenfold on the two by optB88-vdW. It's over 1 s⁻¹ on both by all 3 methods. Its reaction on SiO₂ has these doubts. Another proposed path, which might be lower, came to nothing in DFT.", "r²SCAN+rVV10": 1.0, "rev-vdW-DF2": 2.0, "optB88-vdW": 0.0}, {"member": "Ru(tmm)(CO)₃ [tricarbonyl(trimethylenemethane)ruthenium]", "note": "By r²SCAN+rVV10, on RuO₂(110) the precursor is taken up by reacting (Ru(tmm)(CO)₃ → Ru(tmm)(CO)₂* + CO*), at about 10^3 s⁻¹, or at about 10^4 s⁻¹ if the product of another path (Ru(tmm)(CO)₃ → C₇H₅O₃Ru* + H*, by C–H scission), which can fall back, is used up at once. On RuO₂(110) that reaction may have an easier way than the one that is given, so the rate may be too low. On SiO₂ the precursor is taken up by reacting (O–H* + Ru(tmm)(CO)₃ → O–Ru(CO)₃(tmm·H)*), at about 10^-4 s⁻¹. Its calculated uptake is at least tenfold faster on RuO₂(110) by all 3 methods. Its binding on RuO₂(110) has these doubts. The lowest pose, at -1.75 eV in r²SCAN+rVV10, has one of the molecule's own bonds open. It isn't taken as the bound molecule, as a reaction's path opens such a bond on its way. That can be easy, and a molecule that settles in that pose is held more firmly, and may face higher barriers, than is given. Its reaction on RuO₂(110) has these doubts. Its saddle is very loose, or another motion's. Its reaction energy is that of a lower form of the product, to which no way was calculated. Its reaction on SiO₂ has these doubts. Its reaction energy is that of a lower form of the product, to which no way was calculated."}], "agreement": {"margin": 1.0, "all methods": {"on_each_member's_sign": {"agree": 0, "disagree": 0, "too_close_to_tell": 2}, "on_each_pair's_order": {"agree": 0, "disagree": 0, "too_close_to_tell": 1}}, "rev-vdW-DF2 against r²SCAN+rVV10": {"on_each_member's_sign": {"agree": 0, "disagree": 0, "too_close_to_tell": 2}, "on_each_pair's_order": {"agree": 0, "disagree": 0, "too_close_to_tell": 1}, "mean_difference": 0.7, "mean_absolute_difference_as_percent_of_the_mean_size": null, "mean_absolute_difference_in_changes_between_members_as_percent_of_their_mean_size": null}, "optB88-vdW against r²SCAN+rVV10": {"on_each_member's_sign": {"agree": 0, "disagree": 0, "too_close_to_tell": 2}, "on_each_pair's_order": {"agree": 0, "disagree": 0, "too_close_to_tell": 1}, "mean_difference": -0.5, "mean_absolute_difference_as_percent_of_the_mean_size": null, "mean_absolute_difference_in_changes_between_members_as_percent_of_their_mean_size": null}}}, {"quantity": "the precursor's binding energy on the first clean surface less that on the second, in eV, which is negative where the first binds it more strongly", "methods_and_checks": ["Plane-wave PAW DFT, on periodic slabs. Learned potentials quenched any glass and proposed the poses and paths, and r²SCAN+rVV10 refined the lowest, so it gives the structures, bond lengths and charges. The other functionals' energies are single points on those structures, with hybrids only where the slab has a gap. A lower pose or path may exist, and only a few sorts of first reaction were searched. This method's transition states missed our check against measurements: r²SCAN+rVV10 put 18 of 19, mostly of small molecules on silicon and metals, lower against the gas than experiments do, and was off by 0.38 eV on average (76% of their mean size, or 3.7 decades in a rate at 250 °C), and rev-vdW-DF2 by 0.30 eV (59%). A second check judged r²SCAN+rVV10's mean errors by pass marks that we fixed beforehand. Its measurements are mostly of small molecules, and its desorptions mostly of weakly bound ones, near 200 K. The 55 free-energy barriers to desorption from metals were 22% off, mostly too high, which passes, but is no better than guessing one value for all (rev-vdW-DF2 was 30% off, mostly too low, and misses). Without Au and Ag r²SCAN+rVV10's error is 32%, which would miss. The 31 on bare oxides and graphite were 18% off, which passes (rev-vdW-DF2 was 29% off, and misses). The 20 prefactors of desorption were 1.5 decades off, mostly too high, which only just passes, but is no better than guessing one value for all. The 16 free-energy barriers to a first reaction on metals were 26% off, mostly too low, which misses (rev-vdW-DF2 was 26% off, mostly too low, and misses). The 14 free-energy barriers to a layer's decomposition on metals were 51% off, mostly too high, which misses, and is no better than guessing one value for all (rev-vdW-DF2 was 50% off, and misses). The worst was four times too high, in a perfect layer that left its fragments no free site, and 3 more layers gave no value. The 10 chances that a precursor reacts at a collision were 4.2 decades off, too high in 8, which misses, and is no better than guessing one value for all (rev-vdW-DF2 was 4.0 decades off, too high in 8, and misses). About half of those references are our estimates from the dose that saturates a face, whereas the calculation is for its best site. The 12 chances that H₂ or CH₄ reacts at a collision with a metal were 1.6 decades off, too high in 12, which passes (rev-vdW-DF2 was 1.0 decades off, too high in 10, and passes). The 43 full layers' densities were 27% off, which misses. On metals the outcome was right for 42 of 43 molecules that react on heating, and 18 of 27 that leave whole, which misses. Another 5 of its slowest cases hadn't ended. No rate was checked for a precursor of Mo, Ru or Hf, on a native oxide, or for any precursor on a layer. These are calculated steps on ideal slabs, and no forecast of whether or where a film grows, even where the methods agree. A rule that we built on such steps called 22 of 50 published cases of selective deposition rightly (44%), where always saying “no selectivity” gets 25."], "members": [{"member": "HfCl₄ [hafnium tetrachloride]", "r²SCAN+rVV10": -1.97, "rev-vdW-DF2": -2.04, "optB88-vdW": -1.97}, {"member": "MoCl₅ [molybdenum pentachloride]", "r²SCAN+rVV10": -1.25, "rev-vdW-DF2": -1.18, "optB88-vdW": -1.08}, {"member": "Ru(tmm)(CO)₃ [tricarbonyl(trimethylenemethane)ruthenium]", "note": "Its binding on RuO₂(110) has these doubts. The lowest pose, at -1.75 eV in r²SCAN+rVV10, has one of the molecule's own bonds open. It isn't taken as the bound molecule, as a reaction's path opens such a bond on its way. That can be easy, and a molecule that settles in that pose is held more firmly, and may face higher barriers, than is given.", "r²SCAN+rVV10": -0.57, "rev-vdW-DF2": -0.46, "optB88-vdW": -0.35}], "agreement": {"margin": 0.05, "all methods": {"on_each_member's_sign": {"agree": 3, "disagree": 0}, "on_each_pair's_order": {"agree": 3, "disagree": 0}}, "rev-vdW-DF2 against r²SCAN+rVV10": {"on_each_member's_sign": {"agree": 3, "disagree": 0}, "on_each_pair's_order": {"agree": 3, "disagree": 0}, "mean_difference": 0.0367, "mean_absolute_difference_as_percent_of_the_mean_size": 6.6, "mean_absolute_difference_in_changes_between_members_as_percent_of_their_mean_size": 12.9}, "optB88-vdW against r²SCAN+rVV10": {"on_each_member's_sign": {"agree": 3, "disagree": 0}, "on_each_pair's_order": {"agree": 3, "disagree": 0}, "mean_difference": 0.13, "mean_absolute_difference_as_percent_of_the_mean_size": 10.3, "mean_absolute_difference_in_changes_between_members_as_percent_of_their_mean_size": 15.7}}}]}